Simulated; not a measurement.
{"step": "SiHN(CH3)2* → SiN(CH3)2* + H*", "face": "Mo₅Si₃(110)", "about": "Part of a network of reactions for the thermal atomic layer deposition of Mo5Si3 on itself. The slab was cut from the crystal at rev-vdW-DF2's lattice (a = 9.661, c = 4.905 Å), and is 6.8 Å thick, with its lowest 39% of atoms held and Si outermost. In rev-vdW-DF2 it had the lowest surface energy of 18 endings of 3 low-index faces that aren't polar, each in its smallest cell, at chemical potentials midway between those of the film's equilibria with its two neighbouring solids. In rev-vdW-DF2's tests of this slab with Cl, CO and an adatom, a finer k-mesh than the energies' moved an energy of adsorption by up to 0.01 eV (0.7%), a wider cell (where the site was the same) by 0.010 eV (0.5%), and more held layers by 0.11 eV (5.8%), where the percentages are of those energies' mean size.", "method": "Plane-wave PAW DFT in our DFT code. rev-vdW-DF2 made the structures and vibrations, from starts that learned potentials proposed, and r²SCAN+rVV10, optB88-vdW and RPBE are single points on those structures. optB88-vdW is close kin to rev-vdW-DF2, so their agreement shows little, and RPBE has no dispersion, so it binds large fragments too weakly. A star marks what is adsorbed. Each fragment is alone in its cell on a clean face, where a film that grows is crowded and rough. Energies are electronic, with no zero-point energy unless they say so. The slab is Mo30Si24, with its lowest 21 atoms held, in a cell of 1.01 nm² by 25 Å, with a dipole correction. Its k-mesh is 2×2 shifted for structures and 3×3 for energies, which are extrapolated from a Gaussian smearing of 0.2 eV. Each energy had a search for lower electronic states. rev-vdW-DF2's also tested for a magnet, and the other methods have spin only where it found one. Wavenumbers are with the slab held still, so by the reduced mass the stretch of a bond to one of its atoms is too low, by up to about half where that atom is much the lighter. Reactants and products are each at their lowest found, and apart, from runs that aren't among those timed here. Atoms count as bonded within 1.22 times the sum of their covalent radii plus 0.1 Å, and hollows of different stacking aren't told apart.", "search": "The learned potential PET-MAD began 18 scans and 40 guesses with the bonds half made, and refined the lowest, which it also tried at 24 other places. Another learned potential climbed from 32 copies of the lowest tops. DFT tried 3 of the lowest paths, and a lower one may exist. Moves between sites and conformers are taken to be faster than the step. One calculator jumped between all these structures, which is the likely cause of any warning on its trajectory's energy.", "known_errors": ["Against 15 barriers of small molecules on Ru, Rh, Ir and NiAl, derived from measurements (three are those of functionals that match molecular beams, one of them RPBE), the mean absolute error was 0.41 eV (46% of the mean size) in rev-vdW-DF2, 0.50 (55%) in r²SCAN+rVV10, 0.35 (39%) in optB88-vdW and 0.16 (18%) in RPBE. On average rev-vdW-DF2 put the 7 from the gas 0.56 eV (77%) too low, the 5 splittings on the surface 0.29 eV (31%) too low and the 3 recombinations 0.28 eV (22%) too high. In rev-vdW-DF2, 29 differences between them of over 0.2 eV (0.87 on average) were 58% off, and 86% had the right sign. So rev-vdW-DF2 missed our pass mark (0.2 eV and 25%, with differences under 50% off and 85% right in sign). RPBE met it. Trends between faces are barely tested. No measured case had a halogen, a precursor or a large ligand, or was on Mo or a silicide.", "A random 162 steps were searched again on PET-MAD alone, about three times as hard and from another seed. In rev-vdW-DF2 its top was over 0.1 eV lower (about 14% of a typical barrier) in 24, and that much higher in 11. Only 10 of the lower ones were converged saddles that lead to the products, and those were at most 0.5 eV lower.", "As a test of the program alone, VASP made r²SCAN+rVV10 single points on the same structures for 1099 steps of smaller fragments without spin. Its barriers differed from our DFT code's by a mean 0.004 eV (0.6% of their mean size), and by at most 0.03."], "outcome": "The top is a saddle that was converged on DFT's forces, with a negative curvature along its mode. DFT relaxations from its two sides gave the structures before and after it. Those could stop at 0.05 eV/Å, so either may be a shelf and no true minimum.", "top_above_the_reactants_eV": {"rev-vdW-DF2": 0.49, "r²SCAN+rVV10": 0.51, "optB88-vdW": 0.47, "RPBE": 0.48, "range": "0.04 eV, 8% of their mean size (0.04 eV without RPBE)"}, "reaction_energy_eV": {"rev-vdW-DF2": -0.37, "r²SCAN+rVV10": -0.38, "optB88-vdW": -0.38, "RPBE": -0.4, "range": "0.03 eV, 8% of their mean size (0.01 eV without RPBE)", "signs": "agree"}, "rates": {"about": "By transition-state theory, at kT/h over the highest in free energy of the top and the two sides, with no tunnelling, diffusion or count of equivalent paths. Where two fragments meet, a constant is per site, and is to be multiplied by both coverages. The adsorbate's atoms vibrate harmonically on a rigid slab, with imaginary modes and those under 50 cm⁻¹ raised to that, which understates the entropy of what is loosely bound.", "°C": [200, 300, 400], "forward": {"rev-vdW-DF2_zero_point_change_to_the_top_eV": -0.06, "rev-vdW-DF2_prefactor_over_the_top_at_300_°C_per_s": "8.5e+12", "log10_rate_constant_per_s": {"rev-vdW-DF2": [8.3, 9.2, 9.8], "r²SCAN+rVV10": [8.0, 8.9, 9.6], "optB88-vdW": [8.5, 9.3, 9.9], "RPBE": [8.4, 9.2, 9.8], "range": [0.5, 0.4, 0.3], "range_without_RPBE": [0.5, 0.4, 0.3]}}, "backward": {"rev-vdW-DF2_zero_point_change_to_the_top_eV": -0.03, "rev-vdW-DF2_prefactor_over_the_top_at_300_°C_per_s": "1.0e+13", "log10_rate_constant_per_s": {"rev-vdW-DF2": [4.2, 5.8, 6.9], "r²SCAN+rVV10": [3.8, 5.5, 6.6], "optB88-vdW": [4.3, 5.8, 6.9], "RPBE": [4.0, 5.6, 6.7], "range": [0.5, 0.3, 0.3], "range_without_RPBE": [0.5, 0.3, 0.3]}}}, "in_rev-vdW-DF2": {"apart": {"SiHN(CH3)2*": "Si to 2 Mo and 1 Si; H to 1 Mo", "SiN(CH3)2*": "Si to 2 Mo and 1 Si", "H*": "H to 2 Mo"}, "along_the_path": {"before": {"eV_against_the_top_on_the_structures_mesh": -0.46, "parting_Si10–H11_Å": 1.65, "bonded": "Si to 2 Mo and 1 Si; H to 1 Mo"}, "top": {"eV_against_the_top_on_the_structures_mesh": 0.0, "parting_Si10–H11_Å": 2.96, "bonded": "Si to 2 Mo and 1 Si; H to 1 Si"}, "after": {"eV_against_the_top_on_the_structures_mesh": -0.47, "parting_Si10–H11_Å": 3.92, "bonded": "Si to 2 Mo and 1 Si; H to 1 Si"}}, "at_the_top": {"bonds_to_the_slab_Å": {"Si10–Mo(s)": [2.41, 2.42], "Si10–Si(s)": [2.69], "H11–Si(s)": [1.54]}, "own_bonds_Å": {"C1–N5": 1.46, "N5–C6": 1.46, "N5–Si10": 1.71}, "bader_charge_e": -0.48, "bader_charges_e": {"C1": 0.34, "N5": -1.46, "C6": 0.34, "Si10": 0.8}, "work_function_eV": {"clean": 4.92, "with_it": 4.08}, "d_band_centre_of_the_bonded_atoms_when_clean_eV": -0.32, "largest_move_of_a_slab_atom_Å": 0.19, "wavenumbers_cm-1": "598i 36 53 81 127 185 197 210 212 281 350 399 607 699 980 1044 1075 1122 1151 1270 1392 1415 1420 1432 1441 1463 1808 2895 2899 2942 2949 3003 3009", "structure_Å": "C1 0.00 0.00 3.22; H2 0.83 -0.73 3.28; H3 0.36 0.87 2.66; H4 -0.26 0.32 4.24; N5 -1.16 -0.59 2.55; C6 -1.72 -1.73 3.26; H7 -2.60 -2.12 2.72; H8 -0.98 -2.55 3.33; H9 -2.03 -1.45 4.28; Si10 -1.69 -0.10 1.00; H11 -1.25 2.82 1.07; Si(s) -0.28 -1.35 -0.93; Mo(s) -1.12 1.35 -0.84; Mo(s) -3.08 -0.71 -0.86; Si(s) -0.66 3.82 0.05"}}, "run_times": ["a search for a fragment's poses with the learned potential PET-MAD (65 atoms): 438 s on 16 vCPUs (AMD EPYC).", "a search for a step's saddles with the learned potential PET-MAD (65 atoms): 1,403 s on 16 vCPUs (AMD EPYC).", "rev-vdW-DF2 search for a saddle and its ends in our DFT code, with the learned potential PET-MAD choosing the steps, 2 runs (65 atoms): 230 to 593 s each on 16 vCPUs (AMD EPYC).", "rev-vdW-DF2 relaxation of a slab in our DFT code (54 atoms): 20 s on 16 vCPUs (AMD EPYC).", "rev-vdW-DF2 single point on a slab in our DFT code, with a search for lower electronic states, 3 runs (54 to 65 atoms): 17 to 144 s each on 16 vCPUs (AMD EPYC, Intel Xeon).", "r²SCAN+rVV10 single point on a slab in our DFT code, with a search for lower electronic states, 2 runs (54 to 65 atoms): 51 to 92 s each on 16 vCPUs (AMD EPYC).", "optB88-vdW single point on a slab in our DFT code, with a search for lower electronic states, 2 runs (54 to 65 atoms): 41 to 45 s each on 16 vCPUs (AMD EPYC, Intel Xeon).", "RPBE single point on a slab in our DFT code, with a search for lower electronic states, 2 runs (54 to 65 atoms): 41 to 50 s each on 16 vCPUs (Intel Xeon).", "searches for saddles and their ends with a learned potential, and not DFT (65 atoms): 25 s on one shared H100.", "rev-vdW-DF2 force constants of an adsorbate by finite differences in our DFT code, 2 runs (65 atoms): 242 to 356 s each on 16 vCPUs (AMD EPYC)."]}